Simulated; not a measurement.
{"formula": "K2ZnF4", "space_group": "I4/mmm", "property": "Seebeck coefficient against doping and temperature", "of": {"carriers": "electrons"}, "method": {"name": "Boltzmann equation at a constant relaxation time, on r²SCAN's bands with spin–orbit coupling", "program": "The DFT code and BoltzTraP2 26.3.1", "known_error": "In our only tests with gaps over 1 eV in r²SCAN, on three oxides and TiCoSb, whose gaps reach 2.2 eV, it fell short of all 14 measured coefficients, typically by a third."}, "notes": ["BoltzTraP2 interpolated the bands from 118 k-points that symmetry leaves distinct, and misses further points near the edges by about 1 meV.", "Each mass is that of one parabolic band with as many electrons and the same conductivity or Seebeck coefficient.", "The values without an axis are for grains of all orientations side by side.", "While one sign of carrier conducts, the coefficient depends on how the relaxation time changes with energy, and not on its length. The second set of values has scattering in proportion to the density of states, which in doped crystals missed measurements by more, nearly always falling short, and sometimes had the wrong sign.", "The highest power factor is sought among the dopings of 10¹⁷ to 10²¹ per cm³ that give the coefficient the carriers' own sign, and leave the Fermi level within 0.5 eV of the gap.", "Doping only moves the Fermi level in the static crystal's bands, which is crude at 10²¹ per cm³. Phonon drag and polarons are left out, and whether the crystal can be so doped or so heated isn't calculated.", "The remaining notes are on the crystal's structure and ground state.", "The gap of a halide in r²SCAN is typically 25 to 35% too narrow, by our tests."], "caution": "Some of these results are doubtful; see the notes after them.", "values": {"net_doping_per_cm3": [1e+18, 1e+19, 1e+20, 1e+21], "seebeck_coefficient_microvolt_per_K": {"300 K": [-411, -220, -72, null], "600 K": [-501, -305, -129, null], "900 K": [-554, -357, -172, null]}, "seebeck_coefficient_with_scattering_by_density_of_states_microvolt_per_K": {"300 K": [-363, -177, -49, null], "600 K": [-454, -260, -94, null], "900 K": [-506, -310, -131, null]}, "seebeck_coefficient_by_axis_microvolt_per_K": {"a": {"300 K": [-412, -220, -72, null], "600 K": [-502, -306, -130, null], "900 K": [-555, -358, -172, null]}, "c": {"300 K": [-411, -219, -72, null], "600 K": [-500, -304, -128, null], "900 K": [-553, -356, -170, null]}}, "conductivity_over_relaxation_time_1e18_per_ohm_m_s": {"300 K": [0.053, 0.53, 5.1, null], "600 K": [0.052, 0.52, 5.1, null], "900 K": [0.051, 0.51, 5.0, null]}, "conductivity_over_relaxation_time_by_axis_1e18_per_ohm_m_s": {"a": {"300 K": [0.054, 0.54, 5.3, null], "600 K": [0.053, 0.53, 5.2, null], "900 K": [0.053, 0.53, 5.2, null]}, "c": {"300 K": [0.05, 0.5, 4.9, null], "600 K": [0.049, 0.49, 4.8, null], "900 K": [0.048, 0.48, 4.7, null]}}, "fermi_level_above_the_conduction_band_bottom_eV": {"300 K": [-0.06, 0.01, 0.14, null], "600 K": [-0.17, -0.05, 0.13, null], "900 K": [-0.31, -0.12, 0.1, null]}, "conductivity_mass_in_electron_masses": {"300 K": [0.53, 0.54, 0.55, null], "600 K": [0.54, 0.54, 0.55, null], "900 K": [0.55, 0.55, 0.56, null]}, "seebeck_mass_in_electron_masses": {"300 K": [0.53, 0.53, 0.53, null], "600 K": [0.53, 0.53, 0.54, null], "900 K": [0.53, 0.53, 0.54, null]}, "highest_power_factor_over_relaxation_time_1e10_W_per_m_K2_s": {"300 K": 3.0, "600 K": 8.5, "900 K": 15}, "doping_at_that_power_factor_per_cm3": {"300 K": 3e+19, "600 K": 1e+20, "900 K": 2e+20}, "seebeck_coefficient_at_that_power_factor_microvolt_per_K": {"300 K": -131, "600 K": -132, "900 K": -135}, "gap_of_these_bands_eV": 5.1}, "structure": {"cell": {"a": 4.047, "c": 13.049}, "sites": [["K", "4e", 0, 0, 0.3549], ["Zn", "2a", 0, 0, 0], ["F", "4c", 0, 0.5, 0], ["F", "4e", 0, 0, 0.1548]], "relaxed_in": "r²SCAN", "starting_structure": "a measured one from the Crystallography Open Database"}, "ground_state": {"method": "r²SCAN", "program": "dft", "energy_above_hull_meV_per_atom": 0, "magnetic_order": "none"}, "notes_on_the_results": {"notes": ["The bands have a gap of 5.10 eV, against a gap of 5.10 eV without spin–orbit coupling.", "Within 0.3 eV of their bottom, the conduction bands have minima at Γ (one valley).", "A null Seebeck coefficient at one doping is where the Fermi level would lie over 0.5 eV beyond the gap, which wasn't calculated."]}, "run_times": {"this_property": ["r²SCAN+SOC single point with band energies, 2 runs (7 atoms, 100 k-points): 10 s (bands at 48 k-points) and 21 s (bands at 94 k-points) on 16 vCPUs (Intel Xeon).", "r²SCAN+SOC single point with band energies (7 atoms, 100 k-points, bands at 16 k-points): 17 s on 4 vCPUs (Intel Xeon).", "BoltzTraP2, band interpolation and Boltzmann transport (7 atoms, 3 bands, 118 irreducible k-points): 4 s on 4 vCPUs (AMD EPYC).", "BoltzTraP2, band interpolation and search for valleys (7 atoms, 3 bands, 118 irreducible k-points): 3 s on 4 vCPUs (AMD EPYC).", "Together these used 9.9 vCPU-minutes."]}}